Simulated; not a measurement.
{"material": "amorphous As₃₇Te₆₃", "nominal_atomic_percent": {"As": 37.0, "Te": 63.0}, "how_its_cells_were_made": "A learned potential (a NEP) cooled 6 melts of about 100 atoms (starting temperature 1200 K) at 0.7 K/ps, under 0.3 GPa, and another, PET-MAD, annealed them. VASP, in r²SCAN+rVV10 without spin, then relaxed each glass's atoms and volume at 0 K. The melts were cooled under a load, which was chosen to bring six trial glasses near their measured densities. So fast a quench leaves more disorder than a real glass has, and the composition may really crystallise or unmix.", "cell": "Number 3 of 6. One cell's values scatter about the glass's.", "atoms_in_the_cell": {"As": 36, "Te": 62}, "structure": {"method": "A learned potential's quench, last relaxed in r²SCAN+rVV10 by our DFT code.", "cubic_cell_side_angstrom": 14.794, "positions_angstrom": {"As": [[8.48, 5.46, 1.57], [10.09, 3.57, 5.56], [13.11, 1.03, 12.02], [6.68, 13.46, 8.0], [12.16, 8.89, 0.18], [4.97, 8.9, 10.66], [9.43, 7.69, 4.33], [12.22, 1.19, 8.49], [3.41, 2.2, 14.74], [4.75, 11.07, 11.8], [12.16, 6.53, 0.97], [0.29, 13.79, 8.45], [7.86, 2.63, 10.93], [8.74, 9.95, 7.1], [8.89, 1.39, 0.17], [1.12, 1.17, 9.39], [7.34, 5.82, 7.69], [8.8, 0.6, 4.21], [3.95, 11.89, 3.89], [7.79, 7.69, 2.48], [1.09, 1.81, 2.93], [13.79, 0.3, 6.77], [6.05, 10.52, 13.82], [1.56, 8.97, 11.7], [13.84, 2.33, 10.03], [10.74, 9.69, 3.67], [11.3, 2.77, 12.4], [5.71, 5.63, 9.59], [2.58, 10.88, 12.94], [5.68, 0.57, 2.05], [11.25, 6.3, 7.43], [3.04, 14.64, 13.0], [14.2, 9.48, 1.47], [9.36, 1.29, 12.45], [0.62, 2.18, 7.14], [10.49, 5.99, 9.8]], "Te": [[7.26, 8.37, 12.98], [5.98, 7.64, 6.31], [11.02, 1.96, 3.69], [14.65, 3.34, 13.76], [0.59, 5.17, 8.89], [13.64, 10.52, 10.9], [6.05, 5.44, 0.54], [2.78, 6.64, 7.67], [13.49, 7.62, 7.54], [4.91, 3.17, 9.11], [12.22, 9.96, 6.67], [2.74, 1.25, 5.95], [5.8, 10.75, 2.48], [1.59, 12.9, 11.55], [5.67, 3.38, 6.47], [14.55, 11.79, 0.19], [2.6, 3.99, 13.04], [12.36, 4.01, 6.81], [3.27, 4.65, 5.61], [9.04, 11.51, 4.56], [5.48, 0.12, 11.89], [14.2, 3.62, 3.6], [8.54, 7.72, 9.24], [4.51, 14.18, 9.32], [0.46, 7.85, 14.48], [2.19, 12.87, 2.1], [11.14, 13.21, 5.25], [5.96, 2.85, 14.24], [8.66, 13.64, 9.74], [7.31, 5.09, 11.65], [2.71, 9.46, 9.28], [0.63, 9.89, 5.49], [10.51, 11.3, 8.48], [11.4, 6.18, 3.48], [1.96, 5.76, 1.24], [9.99, 6.12, 14.28], [9.52, 9.94, 12.38], [3.67, 7.45, 12.44], [8.84, 1.55, 6.73], [9.79, 3.41, 9.29], [7.13, 2.42, 3.24], [2.68, 8.81, 4.01], [8.27, 12.4, 12.24], [6.34, 10.85, 7.8], [3.3, 3.28, 2.42], [2.42, 13.42, 6.88], [7.59, 13.99, 0.78], [12.72, 12.68, 2.98], [14.56, 6.13, 11.38], [11.76, 2.91, 0.22], [0.17, 12.49, 4.67], [4.13, 13.11, 0.02], [0.95, 6.43, 3.69], [5.53, 13.98, 4.37], [10.03, 10.09, 1.17], [12.44, 7.91, 11.14], [5.87, 6.36, 3.81], [12.13, 14.01, 10.31], [12.49, 11.76, 13.07], [0.52, 1.07, 0.39], [4.42, 9.14, 0.59], [11.2, 0.22, 0.62]]}}, "density": {"method": "The volume that VASP's r²SCAN+rVV10 gave after the learned potential's quench.", "known_error": "It was about 4% under the measured density in 32 chalcogenide glasses and films.", "g_per_cm3": 5.44}, "thermal_conductivity": {"method": "Calculated by the harmonic theory of Allen and Feldman, in r²SCAN+rVV10 without spin, by our plane-wave PAW DFT code. That relaxed the cell's atoms again at its volume, to 0.003 eV/Å, and found its force constants by perturbation theory, at 300 eV and Γ. They were interpolated to 4×4×4 wavevectors, with the long-ranged forces of the Born charges. A mode's diffusivity sums its couplings to the others by the heat flux, and we gave that sum's delta function a Gaussian's standard deviation of 0.3 meV, which is four spacings of the lower half of the modes. The modes have Bose–Einstein statistics, and the structure is frozen at every temperature. Anharmonicity, the long free paths of sound waves, any electrons' heat and a film's interfaces are left out.", "known_error": "It usually reads low, and it failed its check on changes. For about 35 chalcogenide glasses and films at room temperature, it gave a median of about 0.75 of the measured value, and 0.6 to 1.15 for eight in ten. Most bulk selenides read about 0.7, as did Ge₂Sb₂Te₅, the best-measured film, while one laboratory's films and two Te-rich glasses mostly read high. It followed the changes among bulk Ge–Ga–Se glasses, but among like tellurides it did worse than assuming none. Other temperatures are unchecked, and many such glasses soften or crystallise below 600 K.", "at_300_k_w_per_m_k": 0.132, "along_x_y_and_z_at_300_k_w_per_m_k": [0.143, 0.112, 0.142], "by_temperature_w_per_m_k": {"100 K": 0.125, "150 K": 0.129, "200 K": 0.131, "250 K": 0.132, "300 K": 0.132, "400 K": 0.133, "500 K": 0.133, "600 K": 0.133}}, "dielectric_response": {"method": "Perturbation theory in r²SCAN+rVV10 by our DFT code, on one shifted k-point, with the ions' part from the harmonic modes at Γ. One soft mode can dominate that part in a cell.", "known_error": "These weren't checked against measurements, and defect levels in a quenched cell's gap can inflate them. In 99 chalcogenide cells the electronic constant was a median 6% above that of a method in VASP, and the static one 9%. In this cell, the program warned that the k-points may be too few for this response.", "electronic_dielectric_constant": 17.7, "static_dielectric_constant": 30.6, "mean_born_charges_e": {"As": 1.01, "Te": -0.58}}, "run_times": ["r²SCAN+rVV10 relaxation, perturbation theory with a field and Allen–Feldman sums in our DFT code (98 atoms): 1,242 s on 16 vCPUs (AMD EPYC)."]}